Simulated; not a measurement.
{"formula": "Bi4As2S3", "space_group": "P-3m1", "property": "effective masses", "method": {"name": "r²SCAN+rVV10 without spin–orbit coupling or phonons, as the bare bands' conductivity masses, averaged over each edge's carriers at 300 K", "program": "The DFT code and BoltzTraP2 26.3.1", "known_error": "In our tests on two lead chalcogenides, of whose gaps spin–orbit coupling takes much, masses without it were about four times the measured ones or more."}, "notes": ["A carrier's mass is the harmonic mean over directions.", "The distance to the next band is the least at one k-point, among the states within 0.1 eV of the edge.", "Values are capped at 50 mₑ. A heavier mass is only rough, and the interpolation's noise can make it far too light.", "Coordinates of k are in the reciprocal axes of the conventional cell.", "The remaining notes are on the crystal's structure and ground state.", "Without spin–orbit coupling, the gap in r²SCAN+rVV10 of a compound of Pb, Bi or Po can be far wider than the real one, as it is in PbTe and Bi₂Te₃.", "With spin–orbit coupling a gap in r²SCAN+rVV10 is usually too narrow, so it needn't be nearer the real one than the gap without."], "caution": "Some of these results are doubtful; see the notes after them.", "values": {"electron_mass_mₑ": 0.14, "electron_masses_by_direction_mₑ": {"in the ab plane": 0.092, "along c": "over 50"}, "electron_density_of_states_mass_mₑ": 0.35, "effective_density_of_conduction_states_at_300_K_per_cm3": 5.2e+18, "conduction_bottom_at": "A", "distance_to_the_next_conduction_band_eV": 0.47, "hole_mass_mₑ": 0.42, "hole_masses_by_direction_mₑ": {"in the ab plane": 0.29, "along c": 3.5}, "hole_density_of_states_mass_mₑ": 2.4, "effective_density_of_valence_states_at_300_K_per_cm3": 9.1e+19, "valence_top_at": "near k = (0.05, 0.05, 0)", "distance_to_the_next_valence_band_eV": 0.13}, "structure": {"cell": {"a": 4.109, "c": 16.236}, "sites": [["Bi", "2c", 0, 0, 0.334], ["Bi", "2d", "1/3", "2/3", 0.1126], ["As", "2d", "1/3", "2/3", 0.7886], ["S", "1a", 0, 0, 0], ["S", "2d", "1/3", "2/3", 0.418]], "relaxed_in": "r²SCAN+rVV10", "starting_structure": "a calculated one from the Alexandria database"}, "ground_state": {"method": "r²SCAN+rVV10", "program": "dft", "energy_above_hull_meV_per_atom": 60, "magnetic_order": "none"}, "notes_on_the_results": {"notes": ["Spin–orbit coupling, which is left out, takes much of HSE06's gap, so the real masses may be far from these, and even several times lighter.", "Electrons, whose edge lies at A: 0.092 mₑ in the ab plane and 120 along c, with a harmonic mean of 0.14. Their density-of-states mass, with all bands and valleys, is 0.35 mₑ. At the edge's own wavevector, the next band lies 0.77 eV higher. Among the states within 0.1 eV of the edge, that vertical distance falls to about 0.47 eV.", "The valence band comes within 0.02 eV of its top at a point near k = (0.02, 0.06, 0.39) too.", "Spin–orbit coupling may invert these bands, which would make these masses false.", "The remaining notes are on the crystal's structure and ground state.", "The crystal's relaxation moved far from the starting structure."]}, "run_times": {"this_property": ["r²SCAN+rVV10 single point with band energies, 2 runs (9 atoms, 144 k-points): 9 s (bands at 1 k-point) and 16 s (bands at 36 k-points) on 4 vCPUs (AMD EPYC).", "r²SCAN+rVV10 single point with band energies, 5 runs (9 atoms, 144 k-points): from 10 s (bands at 214 k-points) to 29 s (bands at 320 k-points) on 16 vCPUs (AMD EPYC), summing to 92 s.", "BoltzTraP2, band interpolation and Boltzmann transport (9 atoms, 5 bands, 689 irreducible k-points): 39 s on 4 vCPUs (Intel Xeon).", "Together these used 29 vCPU-minutes."]}}